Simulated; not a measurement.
{"property": "formation energy and charge levels of a defect in a 2D semiconductor or insulator", "host": "monolayer GaSe (GaSe type)", "formula": "GaSe", "defect": "an adatom of S", "symbol": "S_ad", "series": ["Adatoms on monolayer GaSe, with what is put in changing", "Monolayers with S as an adatom, with the host changing"], "method": "Plane-wave PAW DFT in our DFT code, on a free-standing monolayer that repeats only in its plane, with no symmetry and no vibrations. r²SCAN+rVV10 made 97 rough relaxations in a cell of 48 sites at one k-point, from different sites, remade bonds, random moves and net spins, and from the lowest neutral shapes among 120 relaxations in a learned potential. The search had no starts from the learned potential PET-MAD. In 3,051 other cases its starts gave a neutral form over 0.1 eV (4% of a typical gap) below the other first starts' in 1.0%, and such a form of another defect in 2.4%. That test covered only neutral states. r²SCAN+rVV10 relaxed the lowest few at each charge in the main cell of 144 sites at Γ, and HSE06, which has no dispersion here, relaxed the lowest few of those, and each charge's shape at the next. r²SCAN+rVV10 also tried HSE06's lowest. rev-vdW-DF2 relaxed only r²SCAN+rVV10's lowest, or failing that HSE06's. Each of these three functionals has its own lattice, which is held. Forces were brought under 0.025 eV/Å. The charges from −2 to +2 were tried. The screened hybrid is a single point on HSE06's structure. It is r²SCAN with a share of exact exchange that follows the sheet's calculated screening, from 13% at short range to 100% at long range. Spin–orbit coupling is only in the values that name it, which are single points with any moment along the normal. Each listed charge's lowest state in the main cell was tested by our DFT code's search for lower electronic states. A charged cell is corrected to a lone defect by our own form of the dielectric-slab correction (after Komsa and others, Phys. Rev. X 4, 031044), with r²SCAN+rVV10's static polarisabilities and the far atoms' potentials. The large cell has 256 sites.", "lab_check_and_known_error": "This kind missed its lab check for levels, sites and ionisation energies, and passed it for the type of doping. The levels were measured by tunnelling in Mo and W dichalcogenides on substrates, while these sheets are free, and are themselves uncertain by 0.1 to 0.35 eV. With spin–orbit shifts added, HSE06's one-electron levels missed 21 measured depths by 0.30 eV on average (14% of the gap, against a mark of 10%), mostly by being shallower, and ordered 87% of clearly different pairs rightly. Its charge transition levels missed 12 by 0.29 eV (15%), the screened hybrid's by 0.27 (14%), and both ordered only 55% rightly. HSE06 had the measured type of doping in 24 of 26 cases, and the site, shape or spin in 10 of 14, some of them measured on thicker crystals, and two hosts' ionisation energies missed by 3% on average. Before doubtful measurements were set aside those were 25 of 29, 10 of 15 and, for three hosts, 6%. No formation energy was checked against a measurement. In r²SCAN+rVV10, and mostly in Mo and W dichalcogenides, a cell about twice as large moved formation energies and levels by 0.02 eV on average (under 1% of the mean energy or gap), though a shallow carrier's can move by 0.2. In that functional VASP repeated 49 formation energies to 0.02 eV on average (0.7% of their mean size), and 99 levels to under 0.01 eV (0.3% of the gap). In 59 cases from across this kind, a search with three times the starts found an HSE06 state that was over 0.1 eV lower (4% of a typical gap) at 10 of 195 charges, by up to 0.85 eV, though at none in a Mo or W dichalcogenide.", "definitions": "A defect counts as named while its guests stay near their sites and no other atom leaves its own by most of a bond. Other defects of the same atoms, such as swaps, weren't searched in full. Charge transition levels are thermodynamic, between the lowest shapes and spins found at each charge, and include the weakly screened energy of charging a sheet in vacuum. Of the band gaps, only the screened hybrid's and G₀W₀'s have that energy too, so a level just beyond another method's edge (a negative depth) can be inside a free sheet's gap. The screened hybrid's depths can be a few tenths of an eV too large, as its gap is mostly wider than G₀W₀'s and lacks spin–orbit coupling. A substrate or a dielectric would narrow the gap, and make donors and acceptors shallower. A carrier spreads over the cell if its mean weight on the outer half of the atoms is over 60% of that on all. A charge that is only such a carrier isn't counted, and a method that doesn't hold a charge has no value for its levels. A defect that is positive at mid-gap acts as a donor, and one that is negative as an acceptor, while a neutral one may still be a deep trap. There two charges are given where a level lies within 0.1 eV, and a neutral defect's spread carrier counts as given up. The screening length is 2π times the in-plane polarisability. One-electron levels are Kohn–Sham eigenvalues above that method's valence band, aligned by the far atoms with no charge correction. They're among the ten bands on either side of the last filled one, less those that spread over the cell. Without spin or spin–orbit coupling each holds two electrons. HSE06's solid reservoirs have r²SCAN+rVV10's cells, which are scaled to its own minimum unless they hold layers, chains or molecules. In a limit that is rich in one of the host's elements, the monolayer sets the other's, and no further compound is considered. A method in which the monolayer is unstable against its elements has no such limits. Heights count from the bent sheet, and nearest atoms are in Å from the defect's middle, with z along the normal. Moments are Hirshfeld's. A small v is a vacancy.", "notes": ["At the charge +2, HSE06 didn't hold a further hole at the defect.", "In the screened hybrid the charge +1 is stable over less than 0.15 eV, which is within the method's error."], "host_values": {"lattice_constants_Å": {"HSE06": [3.776], "r²SCAN+rVV10": [3.751], "rev-vdW-DF2": [3.793]}, "bonds_in_HSE06_Å": {"Ga–Ga": [2.46], "Ga–Se": [2.47]}, "band_gap_eV": {"HSE06": 2.85, "screened hybrid": 3.74, "r²SCAN+rVV10": 2.59, "rev-vdW-DF2": 1.86, "r²SCAN+rVV10 with spin–orbit coupling": 2.57, "G₀W₀ from r²SCAN, on HSE06's structure": 3.68}, "valence_band_from_the_vacuum_eV": {"HSE06": -6.31, "screened hybrid": -6.79, "r²SCAN+rVV10": -6.08, "rev-vdW-DF2": -6.02, "r²SCAN+rVV10 with spin–orbit coupling": -6.06}, "static_screening_length_in_r²SCAN+rVV10_Å": 37.5, "carriers_trapped_by_the_perfect_sheet": {"about": "In the same cells and methods, the sheet with no defect was searched for a pair of holes or of electrons that traps itself, from joined atoms and broken bonds, and in HSE06 for a single carrier, from a few distortions. A positive depth means that they are lower trapped than in the band, and a negative one that the state is metastable. No barrier to trapping was calculated, and none of this was checked against a measurement.", "states": [{"carriers": "two electrons", "structure_in_HSE06": "One Ga lies 0.44 Å inwards and 0.91 Å sideways from a site of Ga, with 2 Ga at 2.42 and 2.65 Å and 2 Se at 2.49 Å. From it, that site's other neighbours are 1 Se at 3.48 Å. One Ga lies 0.45 Å inwards and 0.92 Å sideways from a site of Ga, with 2 Ga at 2.42 and 2.65 Å and 2 Se at 2.48 and 2.50 Å. From it, that site's other neighbours are 1 Se at 3.50 Å. Those two sites are 4.51 Å apart.", "transition": "(0/-2)", "below_the_conduction_band_eV": {"HSE06": -0.55, "screened hybrid": -0.11, "r²SCAN+rVV10": -0.57}}, {"carriers": "a hole", "structure_in_HSE06": "No bond is made or broken. The largest moment is 0.08 μB, on Se.", "transition": "(+1/0)", "above_the_valence_band_eV": {"HSE06": -0.27, "screened hybrid": 0.17}}, {"carriers": "two holes", "structure_in_HSE06": "Of the host's atoms, these have drawn apart: Ga–Ga from 2.46 to 4.26 Å.", "transition": "(+2/0)", "above_the_valence_band_eV": {"HSE06": -0.57, "screened hybrid": -0.21, "r²SCAN+rVV10": -0.91}}]}, "formation_energy_eV_per_formula_unit": {"HSE06": -1.42, "r²SCAN+rVV10": -1.26, "rev-vdW-DF2": -1.06}}, "formation_energy_when_neutral_eV": {"caution": "Some of these results are doubtful; see the notes after them.", "from α-S": {"HSE06": 1.36, "r²SCAN+rVV10": 1.46, "rev-vdW-DF2": 1.27, "r²SCAN+rVV10 in the large cell": 1.47}, "notes_on_the_results": {"caution": ["In HSE06 the neutral adatom has moved one of the sheet's atoms 1.5 Å off its site, so this isn't a plain adatom's value."]}}, "energy_released_as_the_free_neutral_atom_joins_the_sheet_eV": {"HSE06": 1.47, "r²SCAN+rVV10": 1.61, "rev-vdW-DF2": 1.88, "r²SCAN+rVV10 in the large cell": 1.6}, "charge_with_the_Fermi_level_at_mid_gap": {"HSE06": "0", "screened hybrid": "0", "r²SCAN+rVV10": "0", "rev-vdW-DF2": "0"}, "charges_stable_within_the_gap": {"HSE06": [0], "screened hybrid": [1, 0, -2]}, "charge_transition_levels": [{"transition": "(+1/0)", "caution": "Some of these results are doubtful; see the notes after them.", "from_the_vacuum_eV": {"HSE06": -6.48, "screened hybrid": -6.56, "r²SCAN+rVV10": -6.37, "r²SCAN+rVV10 with spin–orbit coupling": -6.36}, "above_the_valence_band_eV": {"HSE06": -0.17, "screened hybrid": 0.24, "r²SCAN+rVV10": -0.28, "r²SCAN+rVV10 with spin–orbit coupling": -0.3}, "below_the_conduction_band_eV": {"HSE06": 3.01, "screened hybrid": 3.5, "r²SCAN+rVV10": 2.87, "r²SCAN+rVV10 with spin–orbit coupling": 2.87}, "notes_on_the_results": {"caution": ["In HSE06 the neutral adatom has moved one of the sheet's atoms 1.5 Å off its site, so this level may join two forms. In HSE06 and the screened hybrid the perfect sheet's own level for trapped holes is deeper than this one or within 0.2 eV of it, so in this step the defect holds them little better, if at all."]}}, {"transition": "(0/-1)", "caution": "Some of these results are doubtful; see the notes after them.", "from_the_vacuum_eV": {"HSE06": -3.28, "screened hybrid": -3.3, "r²SCAN+rVV10": -3.38, "r²SCAN+rVV10 with spin–orbit coupling": -3.38, "r²SCAN+rVV10 in the large cell": -3.35}, "above_the_valence_band_eV": {"HSE06": 3.03, "screened hybrid": 3.5, "r²SCAN+rVV10": 2.71, "r²SCAN+rVV10 with spin–orbit coupling": 2.68, "r²SCAN+rVV10 in the large cell": 2.73}, "below_the_conduction_band_eV": {"HSE06": -0.18, "screened hybrid": 0.24, "r²SCAN+rVV10": -0.12, "r²SCAN+rVV10 with spin–orbit coupling": -0.11, "r²SCAN+rVV10 in the large cell": -0.14}, "notes_on_the_results": {"caution": ["In HSE06 the neutral adatom has moved one of the sheet's atoms 1.5 Å off its site, so this isn't a plain adatom's value. At the charge -1 the same atoms were 0.2 eV lower as another defect, in r²SCAN+rVV10's rough search, which isn't counted. In HSE06 the charge -1 is never the lowest (negative U)."]}}, {"transition": "(-1/-2)", "caution": "Some of these results are doubtful; see the notes after them.", "from_the_vacuum_eV": {"HSE06": -3.38, "screened hybrid": -3.45, "r²SCAN+rVV10": -3.37, "r²SCAN+rVV10 with spin–orbit coupling": -3.37, "r²SCAN+rVV10 in the large cell": -3.37}, "above_the_valence_band_eV": {"HSE06": 2.93, "screened hybrid": 3.34, "r²SCAN+rVV10": 2.71, "r²SCAN+rVV10 with spin–orbit coupling": 2.69, "r²SCAN+rVV10 in the large cell": 2.72}, "below_the_conduction_band_eV": {"HSE06": -0.08, "screened hybrid": 0.4, "r²SCAN+rVV10": -0.12, "r²SCAN+rVV10 with spin–orbit coupling": -0.12, "r²SCAN+rVV10 in the large cell": -0.13}, "notes_on_the_results": {"caution": ["At the charge -1 the same atoms were 0.2 eV lower as another defect, in r²SCAN+rVV10's rough search, which isn't counted. At the charge -2 the same atoms were 0.3 eV lower as another defect, in HSE06, which isn't counted. In HSE06 the charge -1 is never the lowest (negative U)."]}}, {"transition": "(0/-2)", "caution": "Some of these results are doubtful; see the notes after them.", "from_the_vacuum_eV": {"HSE06": -3.33, "screened hybrid": -3.38, "r²SCAN+rVV10": -3.37, "rev-vdW-DF2": -3.59, "r²SCAN+rVV10 with spin–orbit coupling": -3.37, "r²SCAN+rVV10 in the large cell": -3.36}, "above_the_valence_band_eV": {"HSE06": 2.98, "screened hybrid": 3.42, "r²SCAN+rVV10": 2.71, "rev-vdW-DF2": 2.43, "r²SCAN+rVV10 with spin–orbit coupling": 2.69, "r²SCAN+rVV10 in the large cell": 2.72}, "below_the_conduction_band_eV": {"HSE06": -0.13, "screened hybrid": 0.32, "r²SCAN+rVV10": -0.12, "rev-vdW-DF2": -0.56, "r²SCAN+rVV10 with spin–orbit coupling": -0.12, "r²SCAN+rVV10 in the large cell": -0.13}, "notes_on_the_results": {"caution": ["In HSE06 the neutral adatom has moved one of the sheet's atoms 1.5 Å off its site, so this isn't a plain adatom's value. At the charge -2 the same atoms were 0.3 eV lower as another defect, in HSE06, which isn't counted."]}}], "agreement_of_the_methods": "HSE06, r²SCAN+rVV10 and rev-vdW-DF2 agree on the sign of the formation energy from the elements, and span 0.19 eV, or 13% of the largest. HSE06, screened hybrid, r²SCAN+rVV10 and rev-vdW-DF2 agree on its charge at mid-gap. From the vacuum, the 3 functionals' (+1/0) levels span 0.19 eV, or 7% of HSE06's gap. From the vacuum, the 3 functionals' (0/-1) levels span 0.10 eV, or 4% of HSE06's gap. From the vacuum, the 3 functionals' (-1/-2) levels span 0.08 eV, or 3% of HSE06's gap. From the vacuum, the 4 functionals' (0/-2) levels span 0.26 eV, or 9% of HSE06's gap.", "states": [{"charge": 1, "method": "HSE06", "net_spin_μB": 1, "structure": "One S lies 1.84 Å beyond the sheet's outer plane of atoms, in line with a site of Se along the normal, with 1 Se at 2.13 Å.", "largest_moments_μB": ["S 0.74", "Se 0.11"], "Bader_charges_e": ["S -0.10"], "one_electron_levels_in_the_gap_eV": {"HSE06": ["2.50: up, empty, 53% on Ga, 34% on Se, 14% on S", "0.49: down, empty, 70% on S, 18% on Se, 13% on Ga", "2.57: down, empty, 56% on Ga, 34% on Se, 10% on S"], "r²SCAN+rVV10 with spin–orbit coupling": ["0.02: empty", "2.17: empty", "2.23: empty"]}, "charge_correction_eV": 0.75, "nearest_atoms": ["S 0.00 0.00 4.18", "Se 0.01 0.15 2.05", "Ga 0.01 -2.34 1.16", "Ga -2.12 1.32 1.17", "Ga 2.13 1.32 1.16"], "next_states_found": [{"higher_by_eV": {"HSE06": 0.08}, "net_spin_μB": 1, "structure": "One Se lies 1.06 Å outwards and 1.01 Å sideways from a site of Se, with 1 S at 2.17 Å and 1 Ga at 2.40 Å. From it, that site's other neighbours are 2 Ga at 3.72 and 3.74 Å. One S lies 0.19 Å outwards and 0.96 Å sideways from a site of Se, with 1 Se at 2.17 Å and 2 Ga at 2.37 Å. The sheet bends by 0.2 Å across the cell."}]}, {"charge": 0, "method": "HSE06", "net_spin_μB": 0, "structure": "One Se lies 1.05 Å outwards and 1.02 Å sideways from a site of Se, with 1 S at 2.17 Å and 1 Ga at 2.41 Å. From it, that site's other neighbours are 2 Ga at 3.72 Å. One S lies 0.18 Å outwards and 0.96 Å sideways from a site of Se, with 1 Se at 2.17 Å and 2 Ga at 2.36 Å. The sheet bends by 0.2 Å across the cell.", "Bader_charges_e": ["Se -0.21", "S -0.66"], "one_electron_levels_in_the_gap_eV": {"HSE06": ["0.01: filled, 67% on Se, 32% on Ga"], "r²SCAN+rVV10 with spin–orbit coupling": ["0.06 (×2): filled", "2.49 (×2): empty"]}, "nearest_atoms": ["Se 0.86 0.49 3.57", "S -0.86 -0.49 2.68", "Ga -0.15 -2.32 1.36", "Ga -2.09 1.03 1.36", "Ga 2.04 1.18 1.59", "Se -4.02 -0.05 2.42", "Se -2.06 -3.45 2.41", "Se 4.02 0.02 2.47", "Se 2.03 3.47 2.47", "Se -1.89 3.20 2.50", "Se 1.83 -3.23 2.50", "Ga -3.89 -2.24 1.26"], "next_states_found": [{"higher_by_eV": {"HSE06": 0.06}, "net_spin_μB": 0, "structure": "One Se lies 0.36 Å outwards and 0.92 Å sideways from a site of Se, with 1 S at 2.16 Å and 2 Ga at 2.48 Å. From it, that site's other neighbours are 1 Ga at 3.52 Å. One S lies 0.99 Å outwards and 1.13 Å sideways from a site of Se, with 1 Se at 2.16 Å and 1 Ga at 2.28 Å. The sheet bends by 0.2 Å across the cell."}, {"higher_by_eV": {"HSE06": 0.25}, "net_spin_μB": 0, "structure": "One S lies 1.94 Å beyond the sheet's outer plane of atoms, in line with a site of Se along the normal, with 1 Se at 2.12 Å."}]}, {"charge": -1, "method": "HSE06", "net_spin_μB": 1, "structure": "One Se lies 1.36 Å outwards and 1.00 Å sideways from a site of Se, with 1 S at 2.18 Å and 1 Ga at 2.52 Å. From it, that site's other neighbours are 2 Ga at 3.72 Å. One S lies 0.45 Å outwards and 0.98 Å sideways from a site of Se, with 1 Se at 2.18 Å and 2 Ga at 2.38 Å. The sheet bends by 0.2 Å across the cell.", "largest_moments_μB": ["Ga 0.20", "Ga 0.16", "Se 0.13", "Se 0.08", "Se 0.08"], "Bader_charges_e": ["Se -0.23", "S -0.66"], "one_electron_levels_in_the_gap_eV": {"HSE06": ["0.04: up, filled, 64% on Se, 34% on Ga", "0.07: up, filled, 64% on Se, 36% on Ga", "0.24: up, filled, 75% on Se, 17% on Ga, 7% on S", "2.08: up, filled, 56% on Ga, 40% on Se", "0.04 (×2): down, filled, 62% on Se, 34% on Ga", "0.11: down, filled, 64% on Se, 36% on Ga", "0.27: down, filled, 76% on Se, 17% on Ga, 7% on S", "2.77: down, empty, 52% on Ga, 44% on Se"], "r²SCAN+rVV10 with spin–orbit coupling": ["0.04 (×3): filled", "0.08: filled", "0.11: filled", "0.37 (×2): filled", "1.92: filled", "2.38: empty"]}, "charge_correction_eV": 0.75, "nearest_atoms": ["Se 0.86 0.49 3.88", "S -0.86 -0.49 2.97", "Ga 1.80 1.04 1.61", "Ga -0.10 -2.16 1.45", "Ga -1.92 0.99 1.45", "Se -3.97 -0.04 2.43", "Se -2.02 -3.42 2.43", "Se 2.00 3.41 2.46", "Se 3.96 0.03 2.46", "Se -1.85 3.23 2.50", "Se 1.87 -3.22 2.50"], "next_states_found": [{"higher_by_eV": {"HSE06": 0.02}, "net_spin_μB": 1, "structure": "One Ga lies 1.68 Å outwards from a site of Ga, with 1 S at 2.23 Å and 3 Se at 2.44 Å. From it, that site's other neighbours are 1 Ga at 3.66 Å. One S lies 2.71 Å beyond the sheet's outer plane of atoms, leaning from its nearest atom, with 1 Ga at 2.23 Å."}, {"higher_by_eV": {"HSE06": 0.08}, "net_spin_μB": 1, "structure": "One Se lies 0.62 Å outwards and 0.93 Å sideways from a site of Se, with 1 S at 2.16 Å and 2 Ga at 2.51 Å. From it, that site's other neighbours are 1 Ga at 3.37 Å. One S lies 1.29 Å outwards and 1.12 Å sideways from a site of Se, with 1 Se at 2.16 Å and 1 Ga at 2.38 Å. The sheet bends by 0.2 Å across the cell."}]}, {"charge": -2, "method": "HSE06", "net_spin_μB": 0, "structure": "One Se lies 0.57 Å beyond the sheet's outer plane of atoms, bridging two atoms, with 1 S at 2.34 Å, 1 Ga at 2.41 Å and 1 Se at 2.76 Å. One S lies 0.37 Å outwards and 0.89 Å sideways from a site of Se, with 2 Ga at 2.33 and 2.39 Å and 1 Se at 2.34 Å. From it, that site's other neighbours are 1 Ga at 3.29 Å. Of the host's atoms, these have drawn together: Ga–Ga from 3.78 to 2.49 Å. Of the host's atoms, these have drawn apart: Ga–Se from 2.47 to 3.36 Å and Ga–Se from 2.47 to 3.70 Å. The sheet bends by 0.2 Å across the cell.", "Bader_charges_e": ["Se -0.29", "S -0.71"], "one_electron_levels_in_the_gap_eV": {"HSE06": ["0.06: filled, 67% on Se, 26% on Ga, 6% on S", "0.12: filled, 63% on Se, 35% on Ga", "0.16: filled, 65% on Se, 34% on Ga", "0.59: filled, 75% on Se, 14% on Ga, 11% on S", "1.17: filled, 59% on Ga, 37% on Se"], "r²SCAN+rVV10 with spin–orbit coupling": ["0.02 (×2): filled", "0.11 (×4): filled", "0.20 (×2): filled", "0.69 (×2): filled", "1.12 (×2): filled"]}, "charge_correction_eV": 2.94, "nearest_atoms": ["Se -0.42 -1.09 3.10", "S 0.42 1.09 2.90", "Ga 2.07 0.53 1.26", "Ga 0.96 -1.70 1.22", "Ga -1.41 1.43 1.51", "Se -1.89 -3.41 2.85", "Se 2.25 3.62 2.55", "Se -3.41 0.24 2.48", "Se -1.61 3.69 2.47", "Ga -3.33 -2.05 1.48", "Se 2.41 -3.25 2.46"], "next_states_found": [{"higher_by_eV": {"HSE06": 0.07}, "net_spin_μB": 0, "structure": "One Se lies 0.49 Å outwards and 0.90 Å sideways from a site of Se, with 1 S at 2.27 Å and 2 Ga at 2.46 and 2.52 Å. From it, that site's other neighbours are 1 Ga at 3.28 Å. One S lies 0.61 Å beyond the sheet's outer plane of atoms, bridging two atoms, with 1 Se at 2.27 Å and 1 Ga at 2.29 Å. Of the host's atoms, these have drawn together: Ga–Ga from 3.78 to 2.49 Å. Of the host's atoms, these have drawn apart: Ga–Se from 2.47 to 3.47 Å and Ga–Se from 2.47 to 3.50 Å. The sheet bends by 0.2 Å across the cell."}, {"higher_by_eV": {"HSE06": 0.18}, "net_spin_μB": 0, "structure": "One Se lies 0.99 Å outwards and 1.05 Å sideways from a site of Se, with 1 S at 2.19 Å and 1 Ga at 2.42 Å. From it, that site's other neighbours are 2 Ga at 3.02 and 3.30 Å. One S lies 1.00 Å outwards and 1.34 Å sideways from a site of Se, with 1 Se at 2.19 Å and 1 Ga at 2.29 Å. Of the host's atoms, these have drawn together: Ga–Ga from 3.78 to 2.58 Å. Of the host's atoms, these have drawn apart: Ga–Se from 2.47 to 3.39 Å. The sheet bends by 0.2 Å across the cell."}]}], "lowest_neutral_shapes_of_the_search": [{"method": "r²SCAN+rVV10, roughly, in the small cell", "above_the_lowest_eV": 0.0, "net_spin_μB": 0, "structure": "One Se lies 1.07 Å outwards and 1.00 Å sideways from a site of Se, with 1 S at 2.17 Å and 1 Ga at 2.41 Å. From it, that site's other neighbours are 2 Ga at 3.72 Å. One S lies 0.15 Å outwards and 0.95 Å sideways from a site of Se, with 1 Se at 2.17 Å and 2 Ga at 2.35 Å."}, {"method": "r²SCAN+rVV10, roughly, in the small cell", "above_the_lowest_eV": 0.01, "net_spin_μB": 0, "structure": "One S lies 1.91 Å beyond the sheet's outer plane of atoms, in line with a site of Se along the normal, with 1 Se at 2.11 Å."}, {"method": "r²SCAN+rVV10, roughly, in the small cell", "above_the_lowest_eV": 0.04, "net_spin_μB": 0, "structure": "One S lies 1.03 Å beyond the sheet's outer plane of atoms, bridging two atoms, with 1 Se at 2.17 Å and 1 Ga at 2.28 Å. Of the host's atoms, these have drawn apart: Ga–Se from 2.46 to 3.46 Å."}, {"method": "r²SCAN+rVV10, roughly, in the small cell", "above_the_lowest_eV": 0.4, "net_spin_μB": 0, "structure": "One Ga lies 1.80 Å outwards and 0.15 Å sideways from a site of Ga, with 1 S at 2.09 Å and 3 Se at 2.50 Å. From it, that site's other neighbours are 1 Ga at 4.41 Å. One Se lies 0.94 Å from the sheet's middle plane, in a hollow, with 4 Ga at 2.50 (×2) and 2.61 (×2) Å. One S lies 1.93 Å outwards and 0.31 Å sideways from a site of Se, with 1 Ga at 2.09 Å. From it, that site's other neighbours are 2 Ga at 4.06 Å. Those two sites are 2.46 Å apart. The sheet bends by 0.2 Å across the cell."}], "run_times": ["r²SCAN+rVV10 single point in our DFT code (48 atoms): 17 s on 4 vCPUs (AMD EPYC).", "r²SCAN+rVV10 rough relaxations of the search, up to eight in turn, in our DFT code, 18 runs (49 atoms): 114 to 3,104 s each on 4 vCPUs (AMD EPYC 9755).", "relaxations with a learned potential, and not DFT (49 atoms): 7 s on one shared H100.", "r²SCAN+rVV10 single point in our DFT code, 6 runs (144 to 145 atoms): 64 to 529 s each on 16 vCPUs (AMD EPYC, AMD EPYC 9755).", "r²SCAN+rVV10 relaxation in our DFT code, 14 runs (145 atoms): 205 to 888 s each on 16 vCPUs (AMD EPYC 9755, Intel Xeon 6975P-C, Intel Xeon Platinum 8488C).", "HSE06 single point in our DFT code (144 atoms): 14 s on one H200.", "HSE06 relaxation in our DFT code, 17 runs (145 atoms): 15 to 95 s each on one H100.", "HSE06 search for a lower electronic state in our DFT code, 8 runs (145 atoms): 45 to 80 s each on one H100.", "r²SCAN+rVV10 search for a lower electronic state in our DFT code, 8 runs (145 atoms): 323 to 1,524 s each on 16 vCPUs (AMD EPYC 9755, Intel Xeon 6975P-C).", "screened hybrid single point in our DFT code (144 atoms): 48 s on one H200.", "screened hybrid single point with a search for a lower electronic state in our DFT code, 4 runs (145 atoms): 71 to 236 s each on one H100.", "rev-vdW-DF2 single point in our DFT code (144 atoms): 47 s on 16 vCPUs (AMD EPYC).", "rev-vdW-DF2 relaxation with a search for a lower electronic state in our DFT code, 4 runs (145 atoms): 178 to 938 s each on 16 vCPUs (AMD EPYC 9755, Intel Xeon 6975P-C).", "r²SCAN+rVV10 spin–orbit single point in our DFT code (144 atoms): 16 s on one H200.", "r²SCAN+rVV10 spin–orbit single point with a search for a lower electronic state in our DFT code, 4 runs (145 atoms): 19 to 110 s each on one H100.", "r²SCAN+rVV10 single point in our DFT code (256 atoms): 174 s on 32 vCPUs (AMD EPYC).", "r²SCAN+rVV10 relaxation in our DFT code, 4 runs (257 atoms): 21 to 68 s each on one H100."]}